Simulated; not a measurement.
{"formula": "Na5CoF8", "space_group": "Cmmm", "property": "refractive index and optical absorption", "method": {"name": "r²SCAN+U by independent particles, moved to HSE06's gap, without excitons, local fields, phonons or spin–orbit coupling", "program": "dft", "known_error": "We have no test on magnets, and in our tests on 54 other crystals with direct gaps over 1.2 eV, it missed the refractive index measured below the gap by 3% on average."}, "notes": ["In a magnet one shift for all transitions is crude, and those within an ion's own shell, which colour many such crystals, are missing.", "The onsets share the error of HSE06's gap. In our tests on 44 magnetic insulators of 3d metals, HSE06 missed the measured gap, mostly an edge of absorption, by 0.7 eV on average, and was usually too wide.", "Coordinates of k are in the reciprocal axes of the conventional cell.", "The remaining notes are on the crystal's structure and ground state.", "In our tests on five chlorides and bromides, the gap in r²SCAN with a U was up to 1.5 eV too narrow. We have tested no fluoride, whose gap may be several eV too narrow.", "r²SCAN+U can choose the wrong magnetic order, or give one to a crystal that really has none."], "caution": "The crystal's structure or ground state is in some doubt; see the notes after the results.", "structure": {"cell": {"a": 6.462, "b": 9.232, "c": 6.528}, "sites": [["Na", "2a", 0, 0, 0], ["Na", "8m", 0.25, 0.25, 0.2429], ["Co", "2d", 0, 0, 0.5], ["F", "4i", 0, 0.2369, 0], ["F", "4j", 0, 0.2128, 0.5], ["F", "8o", 0.2013, 0, 0.2872]], "relaxed_in": "r²SCAN+U (U = 2.3 eV on Co)", "starting_structure": "a calculated one, made by putting other elements into a structure from the Materials Project or the Crystallography Open Database and relaxing it with the learned potential PET-OMat"}, "values": {"refractive_index_at_long_wavelengths": 1.37, "electronic_permittivity": 1.88, "refractive_index_at_589_nm": 1.39, "refractive_index_at_589_nm_by_polarisation": {"along a": 1.39, "along b": 1.37, "along c": 1.4}, "birefringence_at_long_wavelengths": 0.028, "birefringence_at_589_nm": 0.032, "abbe_number": 39, "onset_of_direct_absorption_at_1_per_μm_eV": 4.55, "onset_above_band_gap_eV": 0.43, "onset_of_direct_absorption_at_10_per_μm_eV": 5.13, "direct_absorption_at_589_nm_per_μm": 0, "efficiency_of_an_ideal_solar_cell_0.5_μm_thick_by_direct_absorption_percent": 0.0}, "ground_state": {"method": "r²SCAN+U", "program": "dft", "energy_above_hull_meV_per_atom": 33, "magnetic_order": "ferromagnetic", "kind_of_order_is_decided_in_this_method": false}, "notes_on_the_results": {"notes": ["Every transition is moved up by 1.49 eV, which makes the least direct gap 4.13 eV, as in HSE06. That is also its band gap, to within 0.02 eV.", "The transition across r²SCAN+U's least direct gap, at the zone-boundary point k = (0, 1, 0), is forbidden or nearly so: its Kane energy 2|p|²/m is under 0.01 eV. No transition at that point up to 3.0 eV higher has a mean Kane energy of 1 eV.", "Direct absorption that is under 1 per μm, but can still matter in a thick piece, begins at the least direct gap of 4.13 eV.", "Some polarisation reaches 1 per μm at 4.52 eV, and each has done so by 5.06 eV. But they don't all reach it at once until 5.47 eV. By axis, it is first reached at 5.05 eV along a, 4.52 eV along b and 4.55 eV along c.", "Up to 11 eV, the mean ε₂, smoothed by 0.1 eV, has 6 peaks, of which the lowest in energy and the most prominent are 0.66 at 5.2 eV, 0.98 at 5.8 eV, 1.2 at 6.9 eV and 1.6 at 8.0 eV.", "The remaining notes are on the crystal's structure and ground state.", "The magnetic order is undecided, since the lowest states are too close to rank with confidence."]}, "run_times": {"this_property": ["HSE06 single point with band energies (14 atoms, 48 k-points, bands at 3 k-points, spin-polarised): 35 s on 16 vCPUs (Intel Xeon).", "r²SCAN+U single point with independent-particle optics (14 atoms, 192 k-points, 96-point k-mesh for the optics, 109 bands, k·p interpolation between the k-points, spin-polarised): 62 s on 16 vCPUs (Intel Xeon).", "r²SCAN+U single point with independent-particle optics (14 atoms, 192 k-points, 1 k-point for the optics, 28 empty bands, spin-polarised): 25 s on 16 vCPUs (Intel Xeon).", "Together these used 33 vCPU-minutes."]}}